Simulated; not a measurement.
{"formula": "BaAl2O4", "space_group": "P2_12_12_1", "property": "surface energy and band edges", "of": {"face": "(0 1 0)", "terminations": ["Ba2O2, with 2 Al at 1.72 Å beneath it as cut", "2 Al, with 2 O at 0.27 Å beneath it as cut"], "pattern": "1 of 2 that end so"}, "method": {"name": "r²SCAN on a slab, with HSE06 for the band edges that are marked so", "program": "dft", "known_error": "In our tests on ten faces, ionisation energies were on average 0.4 eV off in HSE06 and 0.8 in r²SCAN, and up to 1.1 and 1.7 too low (MgO), and seven faces' affinities 0.3 and 0.4 eV off on average, and up to 0.9 and 1.2; the surface energy is untested."}, "notes": ["The band edges are the crystal's own, and leave out the face's states in the gap, which either side may hold.", "The cut breaks 12.7 Ba–O (2.74 to 3.06 Å) and 4.2 Al–O (1.75 Å) bonds per nm², for the two new faces together.", "The slab's two sides differ, so its energy and stress are their means, and any pair of numbers is in the order of the terminations.", "The slab is bare and stoichiometric. A learned potential (PET-OMat) chose its cut and starting positions, from which r²SCAN relaxed it, with its middle held. A reconstruction may have been missed.", "The remaining notes are on the crystal's structure and ground state.", "The gap in r²SCAN is typically 20 to 30% too narrow, by our tests."], "structure": {"cell": {"a": 5.226, "b": 8.827, "c": 9.04}, "sites": [["Ba", "4a", 0.0042, 0.004, 0.2523], ["Al", "4a", 0.0122, 0.3086, 0.9183], ["Al", "4a", 0.0154, 0.6993, 0.9166], ["O", "4a", 0.0705, 0.5038, 0.9209], ["O", "4a", 0.1416, 0.7634, 0.7482], ["O", "4a", 0.1826, 0.7734, 0.069], ["O", "4a", 0.1855, 0.775, 0.429]], "relaxed_in": "r²SCAN", "starting_structure": "a guess, made by putting other elements into another crystal's structure, and relaxing or resizing it with learned potentials", "slab": {"atoms": 84, "thickness_A": 26.5, "surface_cell": {"a": 5.23, "b": 9.04, "gamma": 90.0}}}, "values": {"mean_surface_energy_J_per_m2": 1.22, "ionisation_energy_eV": [5.21, 6.61], "electron_affinity_eV": [0.52, 1.92], "ionisation_energy_hse06_eV": [5.94, 7.36], "electron_affinity_hse06_eV": [0.2, 1.62], "filled_surface_states_above_valence_top_eV": 0.88, "mean_tensile_surface_stress_averaged_over_directions_N_per_m": -0.1, "outer_atoms_move_out_from_slab_middle_A": [{"O": 0.02, "Ba": -0.18}, {"Al": -0.37}]}, "ground_state": {"method": "r²SCAN", "program": "dft", "energy_above_hull_meV_per_atom": 0, "magnetic_order": "none"}, "notes_on_the_results": {"notes": ["Another cut of this face gives 1.22 J/m², as the mean of its two sides.", "The remaining notes are on the crystal's structure and ground state.", "The crystal's relaxation began in space group P2_1 with 28 atoms in the primitive cell, and ended within 0.03 Å of the higher symmetry of space group P2_12_12_1."]}, "run_times": {"this_property": ["The learned potential PET-OMat, first guess at the structure, which DFT may not use (28 atoms): 13 s on 4 vCPUs (AMD EPYC).", "The learned potential PET-OMat, screening and relaxations of candidate slabs, 4 runs: from 3.5 min (at most 128 atoms, 1 face) to 15 min (at most 128 atoms, 13 faces) on 16 vCPUs (AMD EPYC), summing to 28 min.", "r²SCAN single point, 20 runs (cell with vacuum): from 14 s (56 atoms, 6 k-points) to 76 s (140 atoms, 6 k-points) on 16 vCPUs, summing to 13 min.", "r²SCAN single point, 3 runs (28 atoms, 36 k-points): 26 to 37 s each on 4 vCPUs (AMD EPYC), summing to 91 s.", "r²SCAN relaxation in a fixed cell, 10 runs (cell with vacuum): from 30 s (56 atoms, 8 k-points, 6 steps) to 2.0 min (140 atoms, 4 k-points, 9 steps) on 16 vCPUs (AMD EPYC), summing to 10 min.", "r²SCAN single point with band energies, 5 runs (cell with vacuum): from 96 s (84 atoms, 12 k-points, bands at 22 k-points) to 3.7 min (140 atoms, 6 k-points, bands at 17 k-points) on 16 vCPUs, summing to 13 min.", "r²SCAN single point with band energies, 2 runs (28 atoms, bands at 1 k-point): 16 s (12 k-points) and 19 s (16 k-points) on 4 vCPUs (AMD EPYC).", "HSE06 single point with band energies (28 atoms, 12 k-points, bands at 2 k-points): 23 s on 16 vCPUs (AMD EPYC).", "HSE06 single point, 5 runs (cell with vacuum): from 70 s (56 atoms, 6 k-points) to 99 s (84 atoms, 4 k-points) on 16 vCPUs (AMD EPYC), summing to 6.8 min.", "Together these used 19 vCPU-hours.", "These runs were for 5 cuts of its faces together."]}}